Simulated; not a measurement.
{"formula": "IrI2Br", "space_group": "C2/m", "property": "spin–orbit splittings at the band edges", "method": {"name": "r²SCAN with spin–orbit coupling", "program": "dft", "known_error": "In our tests on 11 semiconductors with no atom heavier than tellurium, r²SCAN's split-off energies were typically 5% under the measured ones (in Carrier and Wei, arXiv:cond-mat/0403409), while its gaps are usually too narrow, and its spin splittings have had only one test against measurement (Sakano et al., arXiv:1205.3005)."}, "notes": ["The bands, and so the gap, were made self-consistent with spin–orbit coupling, with no atom moved.", "The crystal has an inversion, which with time reversal keeps every level twofold, so no band's spins are split.", "Coordinates of k are in the reciprocal axes of the conventional cell.", "The remaining notes are on the crystal's structure and ground state.", "In our tests on compounds of Rh, Ir, Pd, Pt or Au with oxygen or a halogen, the gap in r²SCAN+rVV10 was typically 30 to 50% narrower than HSE06's, which may itself be too wide."], "values": {"r²SCAN_gap_without_the_coupling_eV": 1.38, "r²SCAN_gap_with_the_coupling_eV": 1.33, "valence_top_at": "zone-boundary point k = (0.5, 0.5, 0)", "conduction_bottom_at": "near k = (0.11, 1, 0.38)", "valence_spin_splitting_meV": 0, "valence_spin_splitting_coefficient_α_eV_Å": 0, "conduction_spin_splitting_meV": 0, "conduction_spin_splitting_coefficient_α_eV_Å": 0}, "structure": {"cell": {"a": 6.757, "b": 11.421, "c": 6.744, "beta": 108.28}, "sites": [["Ir", "4g", 0, 0.1641, 0], ["I", "8j", 0.2455, 0.3255, 0.2317], ["Br", "4i", 0.21, 0, 0.2211]], "relaxed_in": "r²SCAN+rVV10", "starting_structure": "a calculated one from the Open Quantum Materials Database"}, "ground_state": {"method": "r²SCAN+rVV10", "program": "dft", "energy_above_hull_meV_per_atom": 7, "magnetic_order": "none"}, "notes_on_the_results": {"notes": ["Without the coupling, neither edge is a threefold level that lies clear of the other bands, so no split-off energy is given."]}, "run_times": {"this_property": ["r²SCAN single point, 2 runs (8 atoms): 12 s (36 k-points) and 27 s (180 k-points) on 4 vCPUs (Intel Xeon).", "r²SCAN single point with band energies, 3 runs (8 atoms, 36 k-points): from 20 s (bands at 40 k-points) to 33 s (bands at 89 k-points) on 4 vCPUs (Intel Xeon), summing to 76 s.", "r²SCAN+SOC single point with band energies (8 atoms, 36 k-points, with a search for the band edges over many further k-points): 7 s on 16 vCPUs (AMD EPYC).", "Together these used 9.5 vCPU-minutes."]}}